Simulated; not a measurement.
{"formula": "RaCaGe", "space_group": "P4/nmm", "property": "electric field gradients and quadrupole couplings", "method": {"name": "r²SCAN", "program": "dft", "known_error": "In our tests on 74 crystals, 83 quadrupole couplings of various elements lay typically 10% from the measured ones, and within 25% four times in five, though small ones can be far off."}, "notes": ["The gradients are for atoms at rest. Vzz is the tensor's principal value of largest size. A coupling is the size of eQVzz/h, for the isotope's tabulated quadrupole moment Q (Stone, IAEA, INDC(NDS)-0833, 2021).", "We haven't compared a gradient at Ra with measurement, so the known error doesn't cover it.", "The values leave out spin–orbit coupling.", "The remaining notes are on the crystal's structure and ground state.", "Nearly all the compounds of Ra from which the hull is built are copies of like elements' compounds, so a missing competing phase is likelier than usual."], "caution": "The crystal's structure or ground state is in some doubt; see the notes after the results.", "values": {"sites": {"Ra": {"Vzz_1e21_V_per_m2": 7.51, "asymmetry": 0.0}, "Ca": {"Vzz_1e21_V_per_m2": 0.91, "asymmetry": 0.0, "Vzz_axis": "along c", "isotope": "43Ca", "quadrupole_coupling_size_MHz": 0.899, "highest_NQR_line_MHz": 0.193}, "Ge": {"Vzz_1e21_V_per_m2": 1.75, "asymmetry": 0.0, "isotope": "73Ge", "quadrupole_coupling_size_MHz": 8.29, "highest_NQR_line_MHz": 1.38}}}, "structure": {"origin_choice": 2, "cell": {"a": 5.139, "c": 8.11}, "sites": [["Ra", "2c", 0.25, 0.25, 0.3617], ["Ca", "2a", 0.75, 0.25, 0], ["Ge", "2c", 0.25, 0.25, 0.7884]], "relaxed_in": "r²SCAN", "starting_structure": "a guess, made by putting other elements into another crystal's structure, with its cell estimated from like compounds, by learned potentials and a fit to DFT's volumes"}, "ground_state": {"method": "r²SCAN", "program": "dft", "energy_above_hull_meV_per_atom": 0, "magnetic_order": "none"}, "notes_on_the_results": {"notes": ["The remaining notes are on the crystal's structure and ground state.", "An estimate puts this formula's other structure higher. It rests on a stored DFT result in the DFT code's r²SCAN+rVV10, shifted by a fit to the scale of the DFT code's r²SCAN. Only the shift depends on a structure that a learned potential relaxed.", "In r²SCAN, a gap as narrow as this crystal's is often half the real one, or less."]}, "run_times": {"this_property": ["r²SCAN single point with electric field gradients (6 atoms, 192 k-points): 23 s on 4 vCPUs (Intel Xeon)."]}}